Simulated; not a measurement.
{"formula": "Au2(Se2O5)(SeO3)2", "space_group": "C2/c", "property": "point defect", "of": {"defect": "O vacancy", "site": ["O", "8f", 0.1285, 0.0451, 0.7537]}, "method": {"name": "HSE06 supercell at one k-point, with the atoms held where r²SCAN left them after a search in PBEsol, and corrected for its size", "program": "VASP 6.6.1, with our DFT code for the band gap and the permittivities, and pydefect 0.10.1 for the correction", "known_error": "Seven anion vacancies' levels were 0.5 eV from measured ones on average."}, "notes": ["The remaining notes are on the crystal's structure and ground state.", "In our tests on compounds of Rh, Ir, Pd, Pt or Au with oxygen or a halogen, the gap in r²SCAN was typically 30 to 50% narrower than HSE06's, which may itself be too wide."], "caution": "Some of these results are doubtful; see the notes after them.", "values": {"host_band_gap_eV": 2.98, "stable_charges": [2, 1, 0], "further_charges_may_be_stable": true, "transition_levels": [{"charges": "+2/+1", "above_valence_band_eV": 1.26, "below_conduction_band_eV": 1.72}, {"charges": "+1/0", "above_valence_band_eV": 1.71, "below_conduction_band_eV": 1.27}]}, "structure": {"cell": {"a": 20.503, "b": 4.189, "c": 13.412, "beta": 115.25}, "sites": [["Au", "4a", 0, 0, 0], ["Au", "4c", 0.25, 0.25, 0], ["Se", "8f", 0.0757, 0.2509, 0.2486], ["Se", "8f", 0.1675, 0.2377, 0.5877], ["O", "4e", 0, 0.0173, 0.25], ["O", "8f", 0.0342, 0.3575, 0.1096], ["O", "8f", 0.0966, 0.0102, 0.499], ["O", "8f", 0.1285, 0.0451, 0.7537], ["O", "8f", 0.1772, 0.4122, 0.4777], ["O", "8f", 0.2337, 0.0501, 0.1243]], "relaxed_in": "r²SCAN", "starting_structure": "a measured one from the Crystallography Open Database"}, "ground_state": {"method": "r²SCAN", "program": "our DFT code", "energy_above_hull_meV_per_atom": 0, "magnetic_order": "none"}, "notes_on_the_results": {"notes": ["Charges from +2 to 0 were calculated, in a supercell of 102 atoms whose images lie 12.0 Å apart. There, at one mean-value k-point, away from Γ, VASP relaxed seven defect structures with PBEsol, and then, with r²SCAN, the best at each charge that the defect held. A relaxation stops, often at its first step in the second functional, once it is predicted to gain under 4 meV more in the first or 8 meV in the second, and that gain is counted. One that runs out of steps may have up to 50 meV left. The size correction (after Kumagai and Oba) uses a static permittivity of 5.4 to 10.7 by axis. Of three sites it is on the one that is lowest at a charge of +2, by 0.04 and 1.57 eV in PBEsol. Its other charges were started only there, and on another site its levels may differ. Of the six sites that O has, only three were calculated.", "VASP then ran HSE06 on three of the defect's structures and on the perfect cell, with the atoms held. Those are the states that were stable in r²SCAN or might become so, and the hybrid hasn't tested any other charge. The valence-band top is the perfect cell's highest level, moved by r²SCAN's step from its k-point to the true top, and the gap of 3.0 eV is HSE06's by our DFT code. These values leave out spin–orbit coupling, which widens the ground state's gap by 0.05 eV.", "As the Fermi level rises through the gap, the defect's charge goes from +2 to +1, then 0. (+2/+1) lies 1.26 eV above the valence-band top and 1.72 eV below the conduction-band bottom. (+1/0) lies 1.71 eV above the valence-band top and 1.27 eV below the conduction-band bottom. No negative state was found to be stable in the gap.", "Counting from the valence-band top, the study from r²SCAN's energies, in the same gap, has (+2/+1) at 1.13 eV; (+1/0) at 1.62 eV.", "At a charge of +2, its nearest Se (at first 1.63 Å away) moves about 0.25 Å outwards. At a charge of +1, with one unpaired electron and 57% of the atoms' spin on one Se, its nearest Se (at first 1.63 Å away) moves about 0.4 Å outwards. At a charge of 0, its nearest Se (at first 1.63 Å away) moves about 0.05 Å inwards.", "At a charge of +2, HSE06 leaves a force of 0.8 eV/Å, net of any in the perfect cell, on an atom, so that state might gain up to some tenths of an eV by relaxing.", "No run was made at a negative charge, since the search stops where PBEsol shows no level of the defect's own for more electrons, so such a state isn't ruled out.", "HSE06 often makes so wide a gap too narrow, by a few tenths of an eV or, in the widest, by over 2 eV, so levels may lie further from one edge or both than is given, and one just inside the true gap may be missed."]}, "run_times": {"this_property": ["Our DFT code, r²SCAN single point (34 atoms, 24 k-points): 18 s on 4 vCPUs (AMD EPYC).", "Our DFT code, HSE06 single point with band energies (34 atoms, 24 k-points, bands at 3 k-points): 4.2 min on 32 vCPUs (AMD EPYC).", "Our DFT code, r²SCAN single point with band energies (34 atoms, 48 k-points, bands at 4 k-points): 16 s on 16 vCPUs (AMD EPYC).", "Our DFT code, r²SCAN DFPT Γ-point phonons, permittivity and Born charges with their ground state (34 atoms, 40 k-points, further k-points of its own for the field's response): 3.6 min on 16 vCPUs (AMD EPYC).", "pydefect, finite-size charge corrections, 10 runs: 2 to 3 s each on 4 vCPUs, summing to 26 s.", "Its runs, timed or not, include those on the perfect crystal, and the semilocal search for the defect's structures."]}}